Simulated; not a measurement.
{"formula": "Fe4N", "space_group": "Pm-3m", "property": "optical response and colour of a metal", "method": {"name": "r²SCAN", "program": "dft", "known_error": "In our tests on 21 metals, its reflectance near 633 nm missed the measured one by 4 percentage points in the median, but by 19 to 28 in copper, TiN and AuAl₂, and in an earlier test by 38 in VN."}, "notes": ["The spectrum is that of independent particles, without local fields or spin–orbit coupling. The free electrons' damping isn't calculated, but taken as 0.1 eV. The transitions between bands are smeared by 0.1 eV, and their lifetimes, which would smooth peaks and dips, are left out.", "A reflectance is a flat surface's at normal incidence, and the colour is that of its mirror reflection in daylight. They and ε are means over polarisations. The film is free-standing and has that mean ε, and the sunlight is AM1.5G. The sphere is far smaller than the wavelength, and a value for a range is a mean over photon energy. The dip is the lowest clear local minimum from 390 to 750 nm, and its place is only rough.", "These are the figures of the magnetic order that is given, and can change much with that order. The plasma energy and colour can be far off if the moments are false.", "The lowest plasmon is taken as the first energy at which ε₁ rises through zero with an ε₂ under 2, or under 5 if that zero is sharp. The strongest peak of energy loss can lie far higher. Over 8 eV ε₁ often grazes zero, so the plasmon can be many eV wide, and another zero could have counted. Its energy hasn't been tested against measurement.", "The remaining notes are on the crystal's structure and ground state.", "r²SCAN can give a metal moments that are too large, or that the real one lacks, and can choose the wrong order."], "values": {"unscreened_plasma_energy_of_free_electrons_eV": 3.23, "lowest_plasmon_eV": 12.68, "interband_onset_eV": null, "reflectance_percent": {"450 nm": 47, "550 nm": 46, "633 nm": 51, "650 nm": 51}, "permittivity_at_633_nm": {"ε1": 2.0, "ε2": 19}, "dip_in_reflectance": {"wavelength_nm": 400, "reflectance_percent": 43}, "interband_ε2": {"0.5 eV": 69, "0.75 eV": 34, "1 eV": 30, "1.25 eV": 22, "1.5 eV": 20, "2 eV": 18, "3 eV": 13, "5 eV": 6.8}, "colour_CIELAB": {"L*": 74, "a*": 3, "b*": 1, "C*": 3}, "sunlight_absorbed_by_an_opaque_piece_percent": 47, "daylight_through_a_10_nm_film_percent": 28, "absorption_of_a_small_sphere_in_water_um2_per_um3": {"400 to 700 nm": 14, "700 to 1350 nm": 6.0}, "mean_interband_ε2_from_800_to_2500_nm": 31}, "structure": {"cell": {"a": 3.791}, "sites": [["Fe", "1a", 0, 0, 0], ["Fe", "3c", 0, 0.5, 0.5], ["N", "1b", 0.5, 0.5, 0.5]], "relaxed_in": "r²SCAN", "starting_structure": "a calculated one from the Materials Project"}, "ground_state": {"method": "r²SCAN", "program": "dft", "energy_above_hull_meV_per_atom": 20, "magnetic_order": "ferromagnetic"}, "notes_on_the_results": {"notes": ["The mean ε₁ first rises through zero at 1.27 eV, but with an ε₂ of 22 that is too damped to count as a plasmon. The lowest zero that is sharp, or has little loss, is the plasmon at 12.68 eV.", "Up to 8 eV, the mean ε₂ of the transitions between bands has local peaks of 18 at 3.4 eV and 8.9 at 6.6 eV. It is already over 1 at 0.3 eV, the lowest energy that is looked at, so no onset is given. A clear window, in which it stays under 1 just above the plasmon, is looked for only where the plasmon lies under 5 eV.", "Between 0.5 and 5 eV, a small sphere of it in water absorbs with its most prominent peak at 4.80 eV, where its cross-section for each volume is 67 μm² per μm³ and ε is −0.90 + 6.6i. The sphere's plasmon needs ε₁ near −3.5 and a small ε₂."]}, "run_times": {"this_property": ["r²SCAN single point with independent-particle optics (5 atoms, 1,458 k-points, 39 empty bands, spin-polarised): 15 min on 4 vCPUs (AMD EPYC)."]}}